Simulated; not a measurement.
{"material": "amorphous SiO₂/largely crystalline HfO₂ with an oxide layer of 75% Gd and 25% Be", "family": "dipole layers between amorphous silica and largely crystalline hafnia", "design": {"dopant": "Be", "codopant": "Gd", "share": 75}, "added_cations_1e14_per_cm2": {"Be": 1.81, "Gd": 5.44}, "method": "Learned potentials made this structure. NEP89 quenched the two films, and PET-MAD relaxed them, and then, with every mass set to 25 u, melted the middle of the stack at 5000 K, held it at 3200 K for 4.5 ps, cooled it to 1400 K in 9 ps and then to 100 K, and relaxed it. r²SCAN in VASP at 420 eV (PAW, Γ point, dipole correction) then relaxed it for up to 12 steps, towards 0.12 eV/Å. Atoms tagged 0 stayed where the potentials put them, and those tagged 2 moved as one body. A threshold shift is the vacuum step of a blank, which is the same stack with a layer of HfO₂, less this stack's. The learned potential is poor for open 4f shells, so it melted Y in place of Gd, and only the DFT relaxation tells the two apart. There Gd is trivalent, with its 4f electrons held in the core, so their levels are left out of the gap. Our DFT code has no PAW file of Eu, Gd or Yb with 4f in the core, so VASP calculated these cells. The undoped ones are our DFT code's.", "check_against_measurements": "This method missed its check: for six elements, differences between mean shifts were 0.32 V off, where 0.25 was allowed and predicting no change gives 0.44. That supports a large change's direction, and not its size. The other quantities are unchecked. No measured shift was compared for Be. Measured with Gd alone, in other stacks: about −0.35 V from a cap of unknown dose, though +0.11 V without the gate's silicon overlayer (Caraveo-Frescas et al., Applied Physics Letters, 2012).", "limits": "There is no silicon channel, gate metal or fixed charge, and the layer was put at the interface by hand. The potentials have no explicit long-range electrostatics. PET-MAD's energies favour large dipoles more than r²SCAN's do, so it probably exaggerates differences between layers. The slab's free faces can set its gap. The melt's height is fixed by an assumed volume for each oxide, which the added thickness mostly repeats.", "note": "This is one small glass. Its step scatters from glass to glass by 0.6 to 1.2 V, depending on the layer, so only the mean of many is a prediction. A state's shares are of its weight inside VASP's PAW spheres, and another division would give other shares.", "zero_of_the_shifts": "The blank only adds HfO₂ to HfO₂, which should shift nothing, yet its vacuum step lies 0.26 ± 0.05 V from that of the stack with no layer, for an unknown cause. So the zero of these shifts is unsure by about that much, and those from the blank were mostly more negative than the measured ones.", "threshold_shift_of_all_cells_V": {"mean": -0.339, "standard_error": 0.062, "cells": 125, "mean_from_the_stack_with_no_layer": -0.072}, "r2SCAN": {"vacuum_step_hafnia_less_silica_eV": -0.01, "slab_gap_eV": 3.479, "highest_filled_state_shares": {"O": 0.92, "Si": 0.0, "Hf": 0.03, "Gd": 0.05, "Be": 0.0}, "lowest_empty_state_shares": {"O": 0.59, "Si": 0.33, "Hf": 0.0, "Gd": 0.08, "Be": 0.0}, "threshold_shift_V": -1.634, "largest_force_left_eV_per_angstrom": 0.573, "dopants": {"Be": {"effective_coordination_number": 3.39, "oxygen_bond_angstrom": 1.58, "share_of_its_oxygens_on_Si": 0.14, "share_of_its_oxygens_on_Hf": 0.71}, "Gd": {"effective_coordination_number": 5.19, "oxygen_bond_angstrom": 2.278, "share_of_its_oxygens_on_Si": 0.43, "share_of_its_oxygens_on_Hf": 0.64}}, "Si_O_Si_bridges": 41, "oxygens_on_one_Si": 13, "O_O_bonds": 0}, "structure_from_the_learned_potentials": {"cell_angstrom": [10.5, 10.5, 29.0], "elements": "O Si Si O O Si Si O O Si O O Si O O O O O Si O O O O O O O O O Si O O Si O O O Si Si O O O Si O O O Si O O Si O O Si Si Si O Si O O O O Si O O Si Si Si O Si Si O O O O O O Hf O Hf Hf O O O O Hf Hf O Hf O O O O O O Hf Hf O O Hf Hf O O Hf O O Hf Hf O O O O Hf Hf O O Hf O O Hf O O O O O Hf O O Hf O Hf O Hf O O O O Hf O O O Hf O O O O Hf O O O Gd Gd O O O Gd O O Gd Gd Be Gd Be O O O", "tags": "0111010000010110100011110101010100000000111101111010001110010101110110011122112221212211122212112211221222211112112111221212121112222212112211211111111111111111111", "positions_angstrom": [[0.079, 10.281, 7.744], [0.894, 2.22, 16.482], [7.193, 5.98, 10.885], [1.139, 3.755, 9.922], [1.404, 2.57, 7.541], [6.538, 3.526, 9.088], [5.028, 10.358, 7.109], [2.867, 2.865, 5.43], [10.083, 4.404, 7.764], [9.795, 4.608, 6.153], [2.537, 8.238, 8.513], [7.191, 4.866, 9.643], [1.362, 2.436, 5.919], [9.113, 8.776, 12.196], [5.746, 10.359, 11.405], [9.0, 10.304, 5.585], [8.549, 6.833, 10.609], [5.268, 10.115, 8.688], [1.043, 3.939, 8.34], [8.203, 4.44, 5.802], [8.457, 9.338, 9.502], [6.888, 5.306, 12.34], [0.384, 2.538, 12.009], [0.202, 8.613, 10.148], [4.459, 1.349, 6.805], [0.534, 10.456, 12.332], [0.972, 0.906, 5.529], [3.523, 0.615, 10.484], [0.024, 10.211, 6.107], [1.198, 5.094, 12.318], [4.045, 9.175, 6.576], [6.14, 5.817, 13.744], [6.815, 3.069, 7.585], [0.403, 8.743, 5.586], [2.076, 5.134, 7.946], [9.358, 0.05, 8.797], [3.682, 5.298, 8.168], [0.218, 3.483, 5.392], [10.279, 6.094, 5.703], [7.656, 1.917, 5.466], [4.358, 6.943, 10.657], [1.088, 7.748, 12.537], [2.192, 2.089, 17.564], [2.953, 3.286, 11.914], [0.621, 7.326, 6.326], [4.13, 5.605, 9.686], [6.636, 4.783, 14.921], [4.651, 10.013, 10.218], [4.079, 8.491, 10.376], [2.228, 7.192, 6.115], [0.118, 9.013, 12.945], [4.264, 2.882, 6.276], [7.805, 0.562, 6.33], [8.265, 0.832, 7.876], [10.124, 1.16, 11.654], [5.795, 2.645, 10.093], [5.966, 6.998, 10.773], [6.435, 10.212, 6.326], [4.238, 3.925, 7.534], [1.762, 6.517, 11.76], [4.31, 6.599, 7.414], [1.473, 6.514, 10.165], [3.308, 7.849, 7.124], [1.452, 3.628, 11.528], [1.142, 7.737, 9.168], [9.963, 0.946, 10.014], [7.058, 3.302, 6.014], [9.144, 8.359, 10.603], [3.38, 6.592, 11.899], [5.545, 3.432, 5.397], [0.199, 7.421, 7.91], [8.662, 1.229, 12.284], [1.758, 7.09, 19.664], [1.75, 0.308, 19.523], [4.236, 3.689, 22.082], [0.354, 3.692, 23.556], [6.006, 8.929, 19.519], [3.236, 7.101, 18.256], [5.651, 5.444, 21.599], [3.122, 5.439, 21.794], [2.796, 0.188, 23.605], [0.066, 8.915, 14.537], [6.899, 1.938, 23.182], [0.701, 5.323, 19.447], [8.373, 5.439, 21.794], [6.9, 8.938, 23.183], [5.031, 2.048, 17.753], [9.753, 0.15, 19.89], [0.327, 0.73, 16.136], [8.045, 7.187, 23.606], [5.605, 3.692, 23.554], [5.649, 1.942, 21.597], [3.48, 3.684, 18.168], [1.651, 8.936, 23.184], [7.943, 1.468, 18.462], [9.757, 3.653, 19.95], [1.65, 5.438, 23.185], [4.237, 7.189, 22.083], [9.786, 7.339, 19.928], [9.788, 5.46, 18.017], [1.65, 1.938, 23.182], [0.354, 0.192, 23.556], [4.694, 5.529, 17.946], [9.488, 3.689, 22.082], [9.486, 7.19, 22.082], [0.354, 7.193, 23.558], [0.4, 1.943, 21.599], [7.714, 9.798, 14.944], [10.255, 8.774, 17.588], [8.628, 7.229, 18.226], [5.98, 5.432, 19.53], [3.123, 8.938, 21.794], [4.552, 3.704, 19.897], [8.489, 3.677, 18.089], [8.046, 0.188, 23.605], [1.871, 3.588, 19.667], [1.449, 8.943, 16.07], [7.287, 5.488, 17.811], [2.795, 7.186, 23.607], [3.122, 1.941, 21.793], [7.092, 7.161, 19.645], [8.372, 8.94, 21.794], [5.884, 2.999, 15.553], [2.796, 3.688, 23.608], [2.874, 10.168, 15.851], [9.486, 0.19, 22.081], [4.624, 0.115, 19.76], [6.124, 1.809, 19.526], [7.808, 9.315, 18.406], [4.235, 0.19, 22.081], [5.604, 0.193, 23.555], [0.401, 5.443, 21.6], [8.372, 1.94, 21.792], [5.604, 7.192, 23.558], [0.716, 8.983, 19.469], [0.401, 8.942, 21.598], [7.916, 7.615, 16.356], [7.622, 2.845, 16.424], [6.901, 5.438, 23.184], [5.651, 8.942, 21.599], [4.5, 7.182, 19.971], [7.014, 0.134, 20.289], [8.046, 3.688, 23.607], [0.669, 1.983, 19.511], [5.759, 1.888, 13.874], [4.08, 3.817, 16.09], [1.231, 3.396, 15.461], [5.959, 6.631, 16.393], [3.46, 0.245, 17.859], [2.474, 7.164, 16.063], [2.194, 5.273, 17.861], [5.009, 8.331, 17.711], [2.627, 5.112, 15.148], [2.266, 8.885, 18.055], [10.288, 2.632, 17.676], [7.096, 0.195, 13.086], [8.798, 10.492, 16.723], [7.647, 8.259, 14.999], [4.541, 1.957, 11.761], [8.244, 0.139, 19.368], [7.068, 3.674, 19.57], [4.564, 5.844, 14.129], [6.69, 7.314, 14.166]]}, "structure_after_r2SCAN": {"cell_angstrom": [10.5, 10.5, 29.0], "elements": "O Si Si O O Si Si O O Si O O Si O O O O O Si O O O O O O O O O Si O O Si O O O Si Si O O O Si O O O Si O O Si O O Si Si Si O Si O O O O Si O O Si Si Si O Si Si O O O O O O Hf O Hf Hf O O O O Hf Hf O Hf O O O O O O Hf Hf O O Hf Hf O O Hf O O Hf Hf O O O O Hf Hf O O Hf O O Hf O O O O O Hf O O Hf O Hf O Hf O O O O Hf O O O Hf O O O O Hf O O O Gd Gd O O O Gd O O Gd Gd Be Gd Be O O O", "tags": "0111010000010110100011110101010100000000111101111010001110010101110110011122112221212211122212112211221222211112112111221212121112222212112211211111111111111111111", "positions_angstrom": [[0.079, 10.281, 7.744], [1.557, 1.366, 16.089], [7.424, 5.772, 10.769], [1.202, 3.675, 9.912], [1.404, 2.57, 7.541], [6.492, 3.489, 9.067], [5.028, 10.358, 7.109], [2.867, 2.865, 5.43], [10.083, 4.404, 7.764], [9.795, 4.608, 6.153], [2.537, 8.238, 8.513], [7.218, 4.85, 9.414], [1.362, 2.436, 5.919], [9.142, 8.607, 12.107], [5.867, 10.172, 11.283], [9.0, 10.304, 5.585], [8.63, 6.772, 10.361], [5.268, 10.115, 8.688], [1.043, 3.939, 8.34], [8.203, 4.44, 5.802], [8.481, 9.297, 9.44], [7.633, 4.811, 12.061], [0.248, 2.491, 11.979], [0.243, 8.6, 10.115], [4.459, 1.349, 6.805], [0.496, 10.361, 12.359], [0.972, 0.906, 5.529], [3.559, 0.38, 10.599], [0.024, 10.211, 6.107], [1.228, 4.99, 12.25], [4.045, 9.175, 6.576], [6.573, 4.987, 13.343], [6.815, 3.069, 7.585], [0.403, 8.743, 5.586], [2.076, 5.134, 7.946], [9.358, 0.05, 8.797], [3.682, 5.298, 8.168], [0.218, 3.483, 5.392], [10.279, 6.094, 5.703], [7.656, 1.917, 5.466], [4.507, 6.734, 10.749], [1.184, 7.704, 12.401], [2.895, 1.312, 17.114], [2.846, 3.056, 12.083], [0.621, 7.326, 6.326], [4.2, 5.498, 9.682], [6.983, 4.091, 14.644], [4.705, 9.839, 10.206], [4.343, 8.244, 10.273], [2.228, 7.192, 6.115], [0.144, 8.861, 12.878], [4.264, 2.882, 6.276], [7.805, 0.562, 6.33], [8.265, 0.832, 7.876], [10.061, 1.063, 11.696], [5.757, 2.637, 10.097], [6.08, 6.607, 11.095], [6.435, 10.212, 6.326], [4.238, 3.925, 7.534], [1.827, 6.412, 11.727], [4.31, 6.599, 7.414], [1.519, 6.458, 10.132], [3.308, 7.849, 7.124], [1.409, 3.488, 11.528], [1.17, 7.698, 9.163], [9.937, 0.896, 10.044], [7.058, 3.302, 6.014], [9.186, 8.286, 10.492], [3.434, 6.473, 11.933], [5.545, 3.432, 5.397], [0.199, 7.421, 7.91], [8.622, 1.026, 12.35], [2.38, 6.375, 19.387], [2.369, -0.547, 19.007], [4.886, 2.856, 21.652], [1.004, 2.858, 23.126], [6.659, 8.141, 19.122], [3.877, 6.333, 18.058], [6.302, 4.61, 21.169], [3.772, 4.605, 21.364], [3.446, -0.646, 23.175], [0.131, 8.547, 14.442], [7.55, 1.104, 22.752], [1.297, 4.547, 19.059], [9.023, 4.606, 21.364], [7.551, 8.104, 22.753], [5.67, 1.358, 17.255], [10.378, -0.672, 19.456], [1.061, -0.164, 15.906], [8.695, 6.354, 23.176], [6.255, 2.858, 23.124], [6.299, 1.108, 21.167], [4.028, 2.956, 17.786], [2.301, 8.103, 22.754], [8.55, 0.648, 18.009], [10.414, 2.822, 19.534], [2.3, 4.604, 22.755], [4.887, 6.356, 21.654], [10.398, 6.456, 19.509], [10.419, 4.632, 17.603], [2.3, 1.105, 22.752], [1.005, -0.642, 23.126], [5.301, 4.749, 17.68], [10.138, 2.855, 21.652], [10.137, 6.357, 21.653], [1.004, 6.36, 23.128], [1.05, 1.109, 21.169], [7.897, 9.024, 14.687], [10.822, 7.83, 17.207], [9.258, 6.375, 17.788], [6.665, 4.537, 19.148], [3.773, 8.104, 21.364], [5.196, 2.848, 19.473], [9.135, 2.828, 17.656], [8.696, -0.646, 23.175], [2.478, 2.769, 19.226], [1.998, 8.056, 15.578], [7.925, 4.616, 17.408], [3.445, 6.352, 23.177], [3.772, 1.107, 21.363], [7.676, 6.326, 19.153], [9.022, 8.106, 21.364], [6.32, 2.284, 15.404], [3.446, 2.854, 23.178], [3.491, 9.179, 15.278], [10.136, -0.644, 21.651], [5.287, -0.662, 19.256], [6.755, 0.986, 19.097], [8.426, 8.476, 18.031], [4.886, -0.644, 21.652], [6.254, -0.64, 23.125], [1.052, 4.61, 21.17], [9.023, 1.106, 21.362], [6.254, 6.359, 23.128], [1.306, 8.164, 19.03], [1.051, 8.109, 21.168], [8.486, 6.844, 15.937], [8.175, 2.179, 16.023], [7.551, 4.604, 22.754], [6.301, 8.108, 21.17], [5.131, 6.41, 19.613], [7.652, -0.664, 19.88], [8.696, 2.854, 23.177], [1.299, 1.153, 19.094], [5.871, 1.263, 13.79], [4.562, 3.28, 15.739], [1.846, 2.446, 14.958], [6.527, 5.832, 16.116], [4.083, -0.663, 17.313], [2.698, 6.266, 15.217], [2.808, 4.617, 17.618], [5.529, 7.614, 17.381], [3.116, 4.235, 14.377], [2.799, 7.976, 17.504], [10.954, 1.836, 17.257], [7.176, -0.352, 12.992], [9.395, 9.488, 16.256], [7.92, 7.505, 14.658], [4.636, 1.808, 11.849], [8.868, -0.657, 18.93], [7.731, 2.818, 19.17], [5.053, 4.575, 13.049], [6.868, 6.525, 13.918]]}, "run_times": ["melt and quench of 2 cells with the learned potential PET-MAD, 64 runs (163 atoms): 2,070 to 7,181 s each on 4 vCPUs (AMD EPYC, Intel Xeon).", "r²SCAN relaxation in VASP, 127 runs (163 atoms): 736 to 7,932 s each on 16 vCPUs (AMD EPYC, Intel Xeon).", "HSE06 single point in VASP, 4 runs (163 atoms): 1,262 to 3,246 s each on 16 vCPUs (AMD EPYC)."]}